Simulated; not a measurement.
{"material": "Pnma GeSe(001) on Ama2 Sr₂GeSe₄(100)", "family": "junctions of semiconductors and insulators", "design": {"substrate": "Sr2GeSe4", "film": "GeSe", "fit": 1}, "method": "One abrupt interface between two stoichiometric slabs in vacuum, at 0 K, with the film strained to the substrate. Indices are on the axes of each space group's standard setting. Each crystal was relaxed beforehand in r²SCAN+rVV10 in VASP. The learned potential PET-MAD ranked its faces and endings, and with D3 chose the arrangement, and but for magnetic metals and some other magnets set the film's thinning and inner displacements and each slab's far face, which DFT holds as they are. r²SCAN+rVV10 in our DFT code (PAW, 480 eV, dipole correction) relaxed up to 6 Å on each side of the interface, and the same atoms of each slab alone, for up to three pairs of endings. The values are those of the pair with the highest work of separation less the cost of its two cuts, which is the potential's less what the bare slabs gain in DFT. Band edges are those of the unstrained bulk crystals in HSE06, plus any spin–orbit shift from r²SCAN in VASP, lined up by the atoms' potentials in each slab's middle, and followed to the interface along any field there.", "check_against_measurements": {"summary": "The valence offsets were compared with published measurements on 103 pairs, whatever face was measured, and the conduction offsets on 40, many of them derived from measured gaps. They were 0.91 and 0.93 eV off (root mean square). Half of the valence offsets were within 0.38 eV, but 19 missed by over 1 eV, and the worst by 3.9 eV. Sorted afterwards, those with a face that is said to be made neutral by a partly filled plane, or with a warning of a field, did no better than predicting no change, and those with a gap of over 6 eV were about 1.2 eV off. The work and the dipole are unchecked. About a fifth of the library was added after this comparison: most of its magnets, ordered alloys and semimetals, every crystal of over 24 atoms, and those with Pr, Nd or a noble gas.", "properties": {"valence offset": {"bar": "missed, with a mean error in a change of 0.92 eV, against a bar of 0.35 and 1.76 for predicting no change", "least_change_taken_as_resolved": "0.95 eV"}, "conduction offset": {"bar": "missed, with a mean error in a change of 0.70 eV, against a bar of 0.35 and 1.42 for predicting no change", "least_change_taken_as_resolved": "0.95 eV"}}}, "warnings": ["Nothing tests how far the two crystals would react in time, or whether this interface could be grown. Other faces, endings or oxygen contents can give very different values."], "caution": "Some of these results are doubtful; see the notes after them.", "substrate": {"formula": "Sr2GeSe4", "space_group": "Ama2", "lattice_lengths_A": [10.294, 10.559, 7.439], "face": "(100)", "cells_in_the_ending": 2, "outer_planes_before_relaxing": "Sr, Se₂ at 0.6 Å, Sr₂Ge₂Se₄ at 2.6 Å", "on_the_relaxed_bare_face": "each element's outermost atom lies at a depth of 0.0 Å for Sr, 0.2 Å for Se and 2.1 Å for Ge", "hse06_gap_eV": 2.63, "r2scan_rvv10_gap_without_spin_orbit_coupling_eV": 2.13, "spin_orbit_coupling_included": true, "bare_ionisation_energy_eV": 5.09, "bare_electron_affinity_eV": 2.46}, "film": {"formula": "GeSe", "space_group": "Pnma", "lattice_lengths_A": [10.904, 3.785, 4.571], "face": "(001)", "cells_in_the_ending": 1, "outer_planes_before_relaxing": "Ge, Se₂ at 1.8 Å, Ge at 2.3 Å", "on_the_relaxed_bare_face": "each element's outermost atom lies at a depth of 0.0 Å for Ge and 1.3 Å for Se", "note": "The lattice lengths are the unstrained crystal's, and the bare levels the strained film's.", "hse06_gap_eV": 1.33, "r2scan_rvv10_gap_without_spin_orbit_coupling_eV": 1.04, "spin_orbit_coupling_included": true, "bare_ionisation_energy_eV": 4.88, "bare_electron_affinity_eV": 3.54}, "fit": "2 cells of GeSe(001) on 2 of Sr₂GeSe₄(100), with [010] along [001], in 78.6 Å² and 136 atoms; the film is strained by −1.7% and −3.2% in the plane and +3.0% along its normal", "values": {"valence_offset_eV": 1.5, "conduction_offset_eV": 0.2, "work_of_separation_J_per_m2": 0.49, "shortest_distance_across_A": 2.79, "interface_dipole_eV": 1.28, "alignment": "staggered (type II), with the lower conduction edge in Sr₂GeSe₄ and the higher valence edge in GeSe"}, "standard_errors": {}, "definitions": {"valence_offset_eV": "The film's valence edge less the substrate's.", "conduction_offset_eV": "The film's conduction edge less the substrate's.", "work_of_separation_J_per_m2": "The energy to part the interface into two relaxed slabs, with the film still strained.", "shortest_distance_across_A": "The shortest distance between an atom of the substrate and one of the film.", "interface_dipole_eV": "How far joining raises the film's levels against the substrate's, from where a common vacuum level puts them."}, "search": ["the learned potential PET-MAD, with D3's dispersion, relaxed 32 placings, and has a work of separation of 0.50 J/m² for this one", "Sr₂GeSe₄(100) is made neutral by a partly filled outer plane, and ends, before relaxing and in 2 cells of its face, in Sr, Se₂ at 0.6 Å, Sr₂Ge₂Se₄ at 2.6 Å", "GeSe ends, before relaxing and in one cell of its face, in Ge, Se₂ at 1.8 Å, Ge at 2.3 Å"], "other_endings": [], "bonding": "shortest distance across 2.79 Å (Ge–Se, the film's atom first); contacts within 1.17 times their covalent radii and 0.7 Å of both atoms' shortest: Ge–Se 1.3 per nm² at 2.79 Å, Se–Sr 1.3 per nm² at 3.14 Å, Ge–Sr 1.3 per nm² at 3.62 Å", "structure": {"cell_A": [[4.284, 6.081, 0.0], [-8.632, 6.081, 0.0], [0.0, 0.0, 57.6]], "symbols": "Sr Se Se Sr Ge Se Se Sr Ge Se Se Se Se Sr Sr Se Se Sr Ge Se Se Sr Ge Se Se Se Se Sr Sr Se Se Sr Ge Se Se Sr Ge Se Se Se Se Sr Sr Se Se Sr Ge Se Se Sr Ge Se Se Se Se Sr Ge Se Se Ge Ge Se Se Ge Ge Se Se Ge Ge Se Se Ge Ge Se Se Ge Ge Se Se Ge Ge Se Se Ge Ge Se Se Ge Ge Se Se Ge Ge Se Se Ge Ge Se Se Ge Ge Se Se Ge Ge Se Se Ge Ge Se Se Ge Ge Se Se Ge Ge Se Se Ge Ge Se Se Ge Ge Se Se Ge Ge Se Se Ge Ge Se Se Ge", "substrate_atoms": 56, "positions_from_the_learned_potential_A": [[-8.51, 6.02, 6.5], [-5.49, 6.53, 6.82], [1.46, 6.85, 6.74], [0.64, 4.69, 8.8], [-4.46, 7.77, 8.56], [0.23, 1.73, 8.75], [-4.86, 10.13, 8.64], [-5.51, 4.27, 9.03], [-2.15, 1.95, 8.67], [-2.14, 7.58, 8.3], [-2.49, 4.26, 8.52], [-5.17, 6.9, 10.65], [1.23, 7.05, 10.64], [-4.35, 12.15, 11.19], [-2.14, 6.19, 11.12], [-0.35, 3.5, 11.82], [-2.53, 9.58, 11.82], [-4.61, 8.29, 13.77], [0.35, 4.64, 13.77], [-7.17, 6.77, 13.77], [2.68, 5.08, 13.77], [-2.43, 2.21, 13.77], [-6.11, 4.64, 13.77], [-0.72, 6.77, 13.77], [-3.78, 5.08, 13.77], [-0.35, 3.5, 15.72], [-2.53, 9.58, 15.72], [-8.63, 6.08, 16.34], [-2.17, 6.08, 16.34], [-5.22, 6.93, 16.97], [1.24, 6.93, 16.97], [0.73, 4.53, 18.92], [-4.38, 7.97, 18.92], [0.15, 1.6, 18.92], [-4.75, 10.32, 18.92], [-5.73, 4.53, 18.92], [-2.21, 1.89, 18.92], [-2.02, 7.69, 18.92], [-2.57, 4.23, 18.92], [-5.22, 6.93, 20.86], [1.24, 6.93, 20.86], [-8.54, 6.11, 21.52], [-2.15, 6.15, 21.54], [-0.24, 3.56, 22.02], [-2.48, 9.6, 21.96], [-4.93, 8.39, 23.61], [0.4, 4.75, 23.96], [-7.21, 6.56, 24.28], [2.69, 5.2, 24.13], [-2.38, 2.19, 23.78], [-6.15, 4.46, 24.04], [-0.7, 6.82, 24.15], [-3.83, 4.97, 24.18], [-0.44, 3.59, 25.86], [-2.83, 9.09, 25.67], [-2.21, 6.13, 26.71], [-1.95, 5.57, 51.1], [-3.86, 4.64, 49.73], [-0.15, 4.31, 49.76], [-5.94, 6.11, 49.16], [-1.6, 3.06, 48.08], [-4.57, 7.42, 47.49], [0.42, 1.63, 47.36], [-2.53, 5.98, 46.81], [1.74, 2.97, 45.67], [-3.88, 4.66, 45.12], [-0.27, 4.39, 44.96], [-5.89, 6.08, 44.47], [-1.57, 3.04, 43.24], [-4.58, 7.43, 42.76], [0.43, 1.62, 42.6], [-2.57, 6.0, 42.11], [1.74, 2.96, 40.89], [-3.88, 4.66, 40.4], [-0.27, 4.39, 40.24], [-5.89, 6.08, 39.76], [-1.57, 3.04, 38.53], [-4.58, 7.43, 38.04], [0.43, 1.62, 37.89], [-2.57, 6.0, 37.4], [1.74, 2.96, 36.18], [-3.88, 4.66, 35.69], [-0.27, 4.39, 35.53], [-5.89, 6.08, 35.05], [-1.57, 3.04, 33.82], [-4.58, 7.43, 33.33], [0.42, 1.62, 33.11], [-2.56, 6.01, 32.67], [1.78, 2.95, 31.39], [-3.86, 4.67, 30.97], [-0.27, 4.38, 30.75], [-5.85, 6.13, 30.26], [-1.55, 3.0, 29.06], [-4.46, 7.35, 28.51], [0.45, 1.54, 28.57], [-6.72, 8.78, 26.95], [0.2, 8.62, 51.1], [-1.72, 7.68, 49.73], [1.99, 7.35, 49.76], [-3.8, 9.16, 49.16], [0.54, 6.1, 48.08], [-2.43, 10.46, 47.49], [2.56, 4.67, 47.36], [-0.39, 9.02, 46.81], [3.88, 6.01, 45.67], [-1.74, 7.7, 45.12], [1.88, 7.43, 44.96], [-3.75, 9.12, 44.47], [0.57, 6.08, 43.24], [-2.44, 10.48, 42.76], [2.58, 4.66, 42.6], [-0.43, 9.04, 42.11], [3.88, 6.0, 40.89], [-1.74, 7.7, 40.4], [1.88, 7.43, 40.24], [-3.75, 9.12, 39.76], [0.57, 6.08, 38.53], [-2.44, 10.48, 38.04], [2.58, 4.66, 37.89], [-0.43, 9.04, 37.4], [3.88, 6.0, 36.18], [-1.74, 7.7, 35.69], [1.88, 7.43, 35.53], [-3.75, 9.12, 35.05], [0.57, 6.08, 33.82], [-2.44, 10.48, 33.33], [2.57, 4.66, 33.14], [-0.42, 9.05, 32.65], [3.91, 5.97, 31.44], [-1.74, 7.7, 30.96], [1.85, 7.4, 30.7], [-3.74, 9.11, 30.2], [0.57, 6.02, 29.05], [-2.2, 10.41, 28.66], [2.54, 4.58, 28.46], [-4.02, 11.46, 27.08]], "relaxed_positions_A": [[-8.51, 6.02, 6.5], [-5.49, 6.53, 6.82], [1.46, 6.85, 6.74], [0.64, 4.69, 8.8], [-4.46, 7.77, 8.56], [0.23, 1.73, 8.75], [-4.86, 10.13, 8.64], [-5.51, 4.27, 9.03], [-2.15, 1.95, 8.67], [-2.14, 7.58, 8.3], [-2.49, 4.26, 8.52], [-5.17, 6.9, 10.65], [1.23, 7.05, 10.64], [-4.35, 12.15, 11.19], [-2.14, 6.19, 11.12], [-0.35, 3.5, 11.82], [-2.53, 9.58, 11.82], [-4.61, 8.29, 13.77], [0.35, 4.64, 13.77], [-7.17, 6.77, 13.77], [2.68, 5.08, 13.77], [-2.43, 2.21, 13.77], [-6.11, 4.64, 13.77], [-0.72, 6.77, 13.77], [-3.78, 5.08, 13.77], [-0.35, 3.5, 15.72], [-2.53, 9.58, 15.72], [-8.63, 6.08, 16.34], [-2.17, 6.08, 16.34], [-5.22, 6.93, 16.97], [1.24, 6.93, 16.97], [0.73, 4.53, 18.92], [-4.38, 7.97, 18.92], [0.15, 1.6, 18.92], [-4.75, 10.32, 18.92], [-5.73, 4.53, 18.92], [-2.21, 1.89, 18.92], [-2.02, 7.69, 18.92], [-2.57, 4.23, 18.92], [-5.22, 6.93, 20.86], [1.24, 6.93, 20.86], [-8.55, 6.1, 21.53], [-2.15, 6.13, 21.54], [-0.27, 3.55, 22.02], [-2.49, 9.59, 21.97], [-4.89, 8.35, 23.66], [0.4, 4.74, 23.97], [-7.21, 6.57, 24.27], [2.69, 5.17, 24.12], [-2.35, 2.19, 23.84], [-6.17, 4.46, 24.05], [-0.7, 6.83, 24.15], [-3.83, 4.98, 24.17], [-0.41, 3.59, 25.88], [-2.8, 9.11, 25.7], [-2.19, 6.11, 26.72], [-1.95, 5.61, 51.03], [-3.87, 4.68, 49.67], [-0.16, 4.34, 49.69], [-5.95, 6.15, 49.09], [-1.61, 3.09, 48.02], [-4.58, 7.45, 47.43], [0.41, 1.67, 47.29], [-2.54, 6.01, 46.75], [1.73, 3.0, 45.6], [-3.89, 4.69, 45.05], [-0.27, 4.42, 44.89], [-5.9, 6.12, 44.4], [-1.58, 3.07, 43.18], [-4.59, 7.47, 42.69], [0.43, 1.65, 42.53], [-2.58, 6.04, 42.05], [1.73, 2.99, 40.82], [-3.89, 4.69, 40.34], [-0.27, 4.42, 40.18], [-5.9, 6.12, 39.69], [-1.58, 3.07, 38.47], [-4.59, 7.47, 37.98], [0.43, 1.65, 37.82], [-2.58, 6.04, 37.34], [1.73, 2.99, 36.11], [-3.89, 4.69, 35.63], [-0.27, 4.42, 35.47], [-5.9, 6.12, 34.98], [-1.58, 3.07, 33.76], [-4.59, 7.47, 33.27], [0.42, 1.64, 33.08], [-2.57, 6.04, 32.62], [1.8, 2.96, 31.38], [-3.87, 4.7, 30.92], [-0.29, 4.41, 30.76], [-5.86, 6.18, 30.26], [-1.53, 3.01, 29.05], [-4.47, 7.36, 28.47], [0.5, 1.56, 28.61], [-6.63, 8.78, 26.96], [0.19, 8.65, 51.03], [-1.72, 7.72, 49.67], [1.98, 7.38, 49.69], [-3.81, 9.19, 49.09], [0.53, 6.13, 48.02], [-2.43, 10.49, 47.43], [2.55, 4.71, 47.29], [-0.4, 9.05, 46.75], [3.88, 6.05, 45.6], [-1.75, 7.73, 45.05], [1.87, 7.47, 44.89], [-3.76, 9.16, 44.4], [0.56, 6.12, 43.18], [-2.45, 10.51, 42.69], [2.57, 4.69, 42.53], [-0.44, 9.08, 42.05], [3.87, 6.03, 40.82], [-1.75, 7.73, 40.34], [1.87, 7.47, 40.18], [-3.76, 9.16, 39.69], [0.56, 6.12, 38.47], [-2.45, 10.51, 37.98], [2.57, 4.69, 37.82], [-0.44, 9.08, 37.34], [3.87, 6.03, 36.11], [-1.75, 7.73, 35.63], [1.87, 7.47, 35.47], [-3.76, 9.16, 34.98], [0.56, 6.12, 33.76], [-2.45, 10.51, 33.27], [2.57, 4.68, 33.12], [-0.43, 9.08, 32.6], [3.92, 5.98, 31.42], [-1.74, 7.72, 30.9], [1.84, 7.42, 30.71], [-3.75, 9.12, 30.19], [0.59, 6.03, 29.04], [-2.21, 10.44, 28.66], [2.58, 4.59, 28.53], [-4.02, 11.52, 27.13]], "largest_force_eV_per_A": 0.028}, "notes_on_the_results": {"warnings": ["Sr₂GeSe₄'s bare levels, and so the dipole, are those of its partly filled plane, and may be far from a real surface's. So may the line-up, where the crystals hardly bond.", "The calculated cell of GeSe differs in shape from its measured one by over 5%, so the fit and the strains may not be the real crystal's."]}, "run_times": ["structure search with the learned potential PET-MAD and D3 (136 atoms): 221 s on 16 vCPUs (Intel Xeon).", "r²SCAN+rVV10 potentials and edges of a bulk crystal in our DFT code, 2 runs (8 to 14 atoms): 7 to 10 s each on 16 vCPUs (AMD EPYC).", "HSE06 band edges of a bulk crystal in our DFT code, 2 runs (8 to 14 atoms): 10 to 34 s each on 16 vCPUs (AMD EPYC).", "r²SCAN+rVV10 relaxation of a slab in our DFT code, 3 runs (56 to 136 atoms): 67 to 464 s each on 16 vCPUs (AMD EPYC).", "r²SCAN+rVV10 single point of a slab in our DFT code, 3 runs (56 to 136 atoms): 35 to 346 s each on 16 vCPUs (AMD EPYC, Intel Xeon)."]}